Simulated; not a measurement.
{"formula": "Ba4YCuW2O12", "space_group": "P4/mmm", "property": "Bader charges", "method": {"name": "r²SCAN, with Bader's analysis of the density", "program": "our DFT code", "known_error": "In our tests on over 100 crystals, our DFT code's and VASP's mean charges of an element differed by 0.01 e in the median, and by about 0.3 e at most, in perchlorates, where our DFT code's match a calculation with all the electrons."}, "notes": ["Sites are numbered by element in the order of the structure's list, and are given only where an element's atoms differ by 0.05 e or more.", "A Bader charge is not an oxidation state: in a salt it's usually smaller, and in an alloy it also counts how the atoms share the space.", "Our own script averages the atoms' charges, and gives any maximum of the density on a bond between two like atoms of a non-metal or metalloid to those atoms.", "The values leave out spin–orbit coupling.", "The remaining notes are on the crystal's structure and ground state.", "r²SCAN binds monovalent Cu in oxides too weakly against divalent Cu and the metal, by about 0.1 eV for each Cu atom in our test against measurement. So it makes Cu₂O unstable against CuO and Cu, though the real one is stable.", "r²SCAN puts Cu's and Ag's filled d levels too high, so such a compound's gap is typically 0.8 to 1.5 eV too narrow, and can close."], "values": {"mean_charges_e": {"Ba": 1.61, "Y": 2.21, "Cu": 0.85, "W": 3.08, "O": -1.3}, "charges_of_unlike_sites_e": {"W1": 3.05, "W2": 3.12, "O1": -1.35, "O2": -1.26, "O3": -1.33, "O4": -1.27}, "mean_basin_volumes_Å3": {"Ba": 22.4, "Y": 11.7, "Cu": 11.1, "W": 8.5, "O": 13.3}}, "structure": {"cell": {"a": 5.876, "c": 8.365}, "sites": [["Ba", "4i", 0, 0.5, 0.2659], ["Y", "1a", 0, 0, 0], ["Cu", "1d", 0.5, 0.5, 0.5], ["W", "1b", 0, 0, 0.5], ["W", "1c", 0.5, 0.5, 0], ["O", "2g", 0, 0, 0.2661], ["O", "2h", 0.5, 0.5, 0.2272], ["O", "4j", 0.2666, 0.2666, 0], ["O", "4k", 0.2304, 0.2304, 0.5]], "relaxed_in": "r²SCAN", "starting_structure": "a calculated one from the Materials Project"}, "ground_state": {"method": "r²SCAN", "program": "our DFT code", "energy_above_hull_meV_per_atom": 39, "magnetic_order": "none"}, "run_times": {"this_property": ["Our DFT code, r²SCAN single point with Bader charges (20 atoms, 150 k-points): 28 s on 4 vCPUs (AMD EPYC)."]}}